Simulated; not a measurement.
{"formula": "MnFeBr6", "space_group": "C2/c", "property": "magnetocrystalline anisotropy and orbital moments", "method": {"name": "r²SCAN with spin–orbit coupling, in the projected form, by second variation, without the spins' canting", "program": "dft", "known_error": "Our tests hardly cover such a crystal, and so don't give its error. r²SCAN has no unique form for spins that can tilt. On 60 random magnets with small cells, in the DFT code but with older PAW data and coarser k-meshes, the spin–orbit part in its multicollinear form, which we trust less, differed from the projected form's by a median of 21%, and had the other sign for 6."}, "notes": ["These values belong to the calculated collinear order, which may well not be the real one, and another order would have others.", "None of the insulators with first-row d³ or high-spin d⁵ ions that we set against measurement had a measured anisotropy over 0.3 meV per magnetic atom. Where the calculated one was larger, PBE and r²SCAN have differed by as much as a factor of two or three.", "An element's sites are numbered as they come in the structure.", "The remaining notes are on the crystal's structure and ground state.", "In our tests on five chlorides and bromides, the gap in r²SCAN with a U was up to 1.5 eV too narrow.", "r²SCAN+U+rVV10 can choose the wrong magnetic order, or give one to a crystal that really has none."], "caution": "Some of these results are doubtful; see the notes after them.", "structure": {"cell": {"a": 6.601, "b": 10.952, "c": 12.263, "beta": 92.88}, "sites": [["Mn", "4e", 0, 0.1691, 0.25], ["Fe", "4e", 0, 0.5119, 0.25], ["Br", "8f", 0.146, 0.3342, 0.369], ["Br", "8f", 0.1708, 0.3412, 0.8752], ["Br", "8f", 0.1781, 0.0106, 0.3655]], "relaxed_in": "r²SCAN+U+rVV10 (U = 1.7 eV on Mn and 2.5 eV on Fe)", "starting_structure": "a calculated one, made by putting other elements into a structure from the Materials Project or the Crystallography Open Database and relaxing it with the learned potential PET-OMat"}, "values": {"anisotropy_constant_MJ_per_m3": 0.55, "anisotropy_energy_meV_per_magnetic_atom": 0.38, "easy_axis": "[1 0 −0.81]", "hard_axis": "b", "direction_is_clear_of_the_known_error": null, "orbital_moments_μB": {"spins along [1 0 −0.81]": {"Mn": 0.035, "Fe": 0.074, "Br1": 0.012, "Br2": 0.015, "Br3": 0.015}, "spins along [1 0 0.37]": {"Mn": 0.027, "Fe": 0.057, "Br1": 0.014, "Br2": 0.011, "Br3": 0.013}}}, "ground_state": {"method": "r²SCAN+U+rVV10", "program": "dft", "energy_above_hull_meV_per_atom": 37, "magnetic_order": "antiferromagnetic"}, "notes_on_the_results": {"notes": ["In the calculated order, spins are opposed in all of the Fe–Mn pairs at 3.72 Å and in all at 3.75 Å. The real crystal's pattern can be another.", "These values may be far off, even in sign, since it is an insulator whose Mn has 4 of one spin's d orbitals, and none of the other's, over 80% full.", "Spin–orbit coupling is added to the collinear state by second variation. In r²SCAN the spin moments within atomic spheres are Mn ±3.83, Fe ±3.88, Br1 ±0.14, Br2 ±0.10, Br3 ±0.12 μB. This calculation leaves out the U, so its moments and gap differ from the ground state's. The magnetic atoms are taken to be those of Mn and Fe. Without spin–orbit coupling, and on a rough k-mesh, the gap is about 0.5 eV.", "The easiest direction comes out as [1 0 −0.81]. Spins along [1 0 0.37] cost 0.378 meV per magnetic atom more, and along b, the hardest, 0.451. The barrier between the first two is K = 0.55 MJ/m³.", "In meV per magnetic atom, the energy along [1 0 0.37] less that along [1 0 −0.81] is made of +0.367 from spin–orbit coupling in second variation and +0.010 from the dipolar fields between the atoms (without a sample's shape). Half the change in each element's spin–orbit energy is Mn −0.020, Fe +0.213, Br +0.165. That splits what two elements cause together equally between them, and would add up to the first part if second order were exact.", "Orbital moments are means over a site's atoms, projected on orthogonalised (Löwdin) atomic orbitals, in second variation, and positive where parallel to the atom's spin.", "The dipolar part is summed over the spin density of the run without spin–orbit coupling. It leaves out each atom's field on itself, taking an atom to be all the points that lie nearest to it. With touching spheres as the atoms, it would be +0.011 meV per magnetic atom, in place of +0.010.", "In its projected form, r²SCAN sees the spin density only along the direction that is being tested, so a tilt of the spins away from that direction has no exchange field. Symmetry lets the spins cant when they lie along some of these directions. The projected form leaves out the energy of that canting, which can exceed the whole anisotropy, and reverse its sign. Second variation in the multicollinear form, which includes canting but can also give an ion a false anisotropy, above all one of spin ½, would make the whole energy along [1 0 0.37] less that along [1 0 −0.81] +0.361 meV per magnetic atom, in place of +0.378.", "The finest k-mesh has 256 points, with a smearing of 0.05 eV. The directions are compared by their free energies at that smearing. The PAW data and the cutoff, of 561 eV, are the defaults of the DFT code.", "The anisotropy is for 0 K, and includes the dipolar energy. We haven't tested the orbital moments against measurements. The anisotropy belongs to the distorted crystal, and can be quite different in space group P-31c, with which the relaxation began.", "The remaining notes are on the crystal's structure and ground state.", "The crystal's relaxation began in space group P-31c with 16 atoms in the primitive cell, and didn't keep that symmetry."]}, "run_times": {"this_property": ["r²SCAN single point (16 atoms, 32 k-points, spin-polarised): 53 s on 4 vCPUs (Intel Xeon).", "NumPy and SciPy, dipolar sum over the spin density: 33 s on 4 vCPUs (Intel Xeon).", "r²SCAN single point with force-theorem magnetic anisotropy, continued from the converged state, 3 runs (16 atoms, 32 k-points, spin-polarised): from 3.0 min to 12 min (256-point k-mesh for the non-self-consistent bands) on 4 vCPUs (Intel Xeon), summing to 24 min.", "Together these used 1.7 vCPU-hours."]}}